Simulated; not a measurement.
{"subject": "Segregation of Zr to the coincidence interface of Mo(110) with two sheets of graphene", "series": ["Guests at the coincidence interface of Mo(110) with two sheets of graphene, in which the guest changes", "Zr at the interfaces of Mo (bcc), in which the other material or the faces that meet changes"], "method": "Plane-wave PAW r²SCAN+rVV10, at a cutoff of 450 eV, with no spin–orbit coupling, zero-point energy or entropy. The periodic cell has 184 sites and one guest for every 1.12 nm² of the interface, 10.4 Å from its images. Its size is fixed, and its second interface, whose atoms are held, is 13.3 Å away across the Mo. The learned potential PET-MAD proposed forms at the interface from 47 starts. r²SCAN+rVV10 relaxed 7 of those forms, mostly the likeliest to be lowest. The perfect crystal, in a cell of 128 sites, was searched likewise. The starts had the guest both on sites and in holes, and an atom that it replaces goes to the perfect crystal. A guest beside a vacancy wasn't tried, and a large one may lie lower there. Nor was it tried on the sites of the C or inside that, where it may lie lower. Relaxations ran to 0.015 eV/Å, looser than the program's default, on 4 k-points with a Gaussian smearing of 0.25 eV. Each energy is a single point on 28 k-points, at a smearing of 0.15 eV, with a search for lower electronic states, extrapolated to no smearing. In those the program solves a few k-points and interpolates to the rest, which isn't its default, and the search's trials take a coarser mesh. The other cells' meshes are about as dense. The other methods are such single points on r²SCAN+rVV10's lowest structures, scaled to their own volume of Mo: rev-vdW-DF2 (390 eV, lengths × 1.0015) and RPBE+D4 (390 eV, lengths × 0.9959). Neighbours are an element's atoms up to 1.25 times as far as its nearest. A segregation energy is a form's energy less that of the guest's lowest form in the perfect crystal, so a negative one means that the interface binds it. Whether the guest would dissolve or precipitate isn't tested.", "known_errors": "In our tests on 6 cases at interfaces, twice the area moved the lowest segregation energy by 0.04 eV on average (8% of the mean size, and at most 0.11 eV), and the change in the work of separation by 0.07 eV on average (8% of the mean size, and at most 0.18 eV). Harder searches on other potentials found a form over 0.05 eV lower, in the bulk or at the interface, in none of 20 random cases, and on the faces in 4 of 20. None of those tests had a compound wire or SiO2. ", "lab_check": "Too few measurements could be compared to pass or fail our segregation energies at interfaces. Against the only one, a loosely measured enthalpy at Al's interface with Al₂O₃, r²SCAN bound the guest too weakly, by 57% of the measured size.", "clean_interface": {"method": "r²SCAN+rVV10", "surface_cells_of_wire_and_partner": [16, 22], "angle_between_their_shortest_lattice_vectors_deg": 6.2, "wire_strain_percent": 0, "partner_principal_strains_percent": [-0.1, -2.6], "wire_thickness_A": 13.3, "partner_thickness_A": 5.9, "wire_atoms_in_a_full_layer": 16, "wire_atoms_added_at_the_interface": 0, "wires_outer_layers": [{"atoms": 16, "spacing_from_the_partners_first_layer_A": 2.43}], "pairs_across_the_interface": {"Mo-C": {"shortest_A": 2.25, "within_2.76_A": {"pairs_per_nm2": 33.1, "mean_A": 2.51}}}, "work_of_separation_J_m2": 0.99, "work_of_parting_one_layer_within_the_wire_J_m2": 6.68, "found_by": "learned potentials' searches over translations and the number of the wire's atoms, with the lowest forms relaxed in r²SCAN+rVV10. The orientation and termination were chosen, and the interface was kept sharp."}, "doubts": ["Some of these results are doubtful; see the notes after them."], "in_the_perfect_crystal": [{"form": "in place of Mo", "r²SCAN+rVV10": {"site_without_the_guest": {"neighbours": "14 Mo at a mean 2.90 Å", "Voronoi_volume_A3": 15.5}, "guest_to_neighbours_A": {"Mo": [2.77, 2.77, 2.77, 2.77, 2.77, 2.77, 2.77, 2.77, 3.16, 3.16, 3.16, 3.16, 3.16, 3.16]}, "guest_Voronoi_volume_A3": 16.3, "largest_move_of_the_host_A": 0.05, "guest_Bader_charge_e": 1.19, "guest_Hirshfeld_moment_muB": 0.0}, "rev-vdW-DF2": {"guest_Hirshfeld_moment_muB": 0.0}, "RPBE+D4": {"guest_Hirshfeld_moment_muB": 0.0}}], "at_the_interface": [{"form": "in place of Mo, 0.6 Å from the plane", "such_places_per_nm2": 0.89, "r²SCAN+rVV10": {"site_without_the_guest": {"neighbours": "10 Mo at a mean 2.86 Å and 9 C at a mean 3.31 Å", "Voronoi_volume_A3": 16.4}, "guest_off_that_site_A": 0.62, "guest_to_neighbours_A": {"C": [2.52, 2.53, 2.57, 2.63, 2.65, 2.77], "Mo": [2.84, 2.86, 2.88, 2.89, 3.15, 3.17, 3.2, 3.23, 3.44, 3.5]}, "guest_Voronoi_volume_A3": 16.7, "largest_move_of_the_host_A": 0.15, "guest_Bader_charge_e": 1.33, "guest_Hirshfeld_moment_muB": 0.0, "segregation_energy_eV": -1.81}, "rev-vdW-DF2": {"guest_Hirshfeld_moment_muB": 0.0}, "RPBE+D4": {"guest_Hirshfeld_moment_muB": 0.0}}, {"form": "in place of Mo, 0.6 Å from the plane (the roomiest site)", "such_places_per_nm2": 0.89, "r²SCAN+rVV10": {"site_without_the_guest": {"neighbours": "10 Mo at a mean 2.86 Å and 10 C at a mean 3.43 Å", "Voronoi_volume_A3": 16.6}, "guest_off_that_site_A": 0.66, "guest_to_neighbours_A": {"C": [2.55, 2.56, 2.56, 2.57, 2.66, 2.7], "Mo": [2.86, 2.86, 2.87, 2.89, 3.17, 3.18, 3.22, 3.23, 3.47, 3.49]}, "guest_Voronoi_volume_A3": 16.7, "largest_move_of_the_host_A": 0.12, "guest_Bader_charge_e": 1.33, "guest_Hirshfeld_moment_muB": 0.0, "segregation_energy_eV": -1.79}}, {"form": "in place of Mo, 1.2 Å from the plane", "such_places_per_nm2": 0.89, "r²SCAN+rVV10": {"site_without_the_guest": {"neighbours": "5 C at a mean 2.86 Å and 10 Mo at a mean 2.89 Å", "Voronoi_volume_A3": 15.6}, "guest_off_that_site_A": 0.52, "guest_to_neighbours_A": {"C": [2.5, 2.52, 2.56, 2.63, 2.71, 2.8], "Mo": [2.83, 2.84, 2.88, 2.89, 3.12, 3.12, 3.2, 3.22, 3.41, 3.48]}, "guest_Voronoi_volume_A3": 16.6, "largest_move_of_the_host_A": 0.41, "guest_Bader_charge_e": 1.33, "guest_Hirshfeld_moment_muB": 0.0, "segregation_energy_eV": -1.69}}, {"form": "in place of Mo, 1.2 Å from the plane", "such_places_per_nm2": 0.89, "r²SCAN+rVV10": {"site_without_the_guest": {"neighbours": "4 C at a mean 2.68 Å and 10 Mo at a mean 2.89 Å", "Voronoi_volume_A3": 15.1}, "guest_off_that_site_A": 0.44, "guest_to_neighbours_A": {"C": [2.47, 2.5, 2.56, 2.7, 2.73, 2.9], "Mo": [2.81, 2.83, 2.87, 2.89, 3.05, 3.07, 3.19, 3.21, 3.34, 3.45]}, "guest_Voronoi_volume_A3": 16.4, "largest_move_of_the_host_A": 0.47, "guest_Bader_charge_e": 1.32, "guest_Hirshfeld_moment_muB": 0.0, "segregation_energy_eV": -1.55}}, {"form": "in place of Mo, 1.3 Å from the plane (the tightest site)", "such_places_per_nm2": 0.89, "r²SCAN+rVV10": {"site_without_the_guest": {"neighbours": "3 C at a mean 2.43 Å and 10 Mo at a mean 2.87 Å", "Voronoi_volume_A3": 14.2}, "guest_to_neighbours_A": {"C": [2.36, 2.37, 2.75, 2.75, 2.78, 2.81], "Mo": [2.75, 2.76, 2.81, 2.81, 2.82, 2.83, 3.16, 3.17, 3.19, 3.2]}, "guest_Voronoi_volume_A3": 15.1, "largest_move_of_the_host_A": 0.49, "guest_Bader_charge_e": 1.32, "guest_Hirshfeld_moment_muB": 0.0, "segregation_energy_eV": -0.79}}], "lowest_form": {"segregation_energy_eV": {"r²SCAN+rVV10": -1.81, "rev-vdW-DF2": -1.64, "RPBE+D4": -1.24}, "agreement": "The methods agree on the sign. In r²SCAN+rVV10, rev-vdW-DF2 and RPBE+D4 the interface binds the guest. They span 0.57 eV, or 31% of the largest."}, "cohesion": {"method": "The cell is parted between its two materials by 13 Å of vacuum, with a dipole correction, and relaxed. The change in the work of separation is the guest's energy on the faces less that in its lowest form at the interface (Rice and Wang's measure), so a positive one strengthens it and a negative one embrittles it. This is ideal brittle parting, with no plasticity, and it matters only as far as the guest gathers there. r²SCAN+rVV10 relaxed 5 of the potential's forms on the faces. The two materials stay joined at the cell's second interface.", "lab_check": "This sort missed its lab check, of the sign of a guest's effect on adhesion. With the guest in the lowest form that counted on either face, r²SCAN (in some cases r²SCAN+rVV10) had the right sign in 12 of 13 cases where it lowers a measured adhesion, and in 6 of 11 where it raises one (3 of 11 before we found values on oxides' faces unsound, and stopped counting them). With the guest kept on the wire's face those were 9 of 13 and 9 of 11. Most of the measurements are loose, and a bare face can be far more reactive than a real one.", "doubts": ["Some of these results are doubtful; see the notes after them."], "with_the_guest_on_the_face_of_the_wire": {"form": "in place of Mo, 0.4 Å beyond the outermost plane of the face of Mo", "r²SCAN+rVV10": {"site_without_the_guest": {"neighbours": "10 Mo at a mean 2.86 Å"}, "guest_off_that_site_A": 0.36, "guest_to_neighbours_A": {"Mo": [2.83, 2.83, 2.84, 2.84, 2.95, 2.95, 3.17, 3.17, 3.3, 3.3]}, "largest_move_of_the_host_A": 0.18, "guest_Bader_charge_e": 1.08, "guest_Hirshfeld_moment_muB": 0.0, "change_in_work_function_eV": -0.07, "segregation_energy_eV": -1.14}, "rev-vdW-DF2": {"guest_Hirshfeld_moment_muB": 0.0}, "RPBE+D4": {"guest_Hirshfeld_moment_muB": 0.0}, "change_in_work_of_separation_eV_per_guest": {"r²SCAN+rVV10": 0.67, "rev-vdW-DF2": 0.63, "RPBE+D4": -0.19}, "at_this_coverage": {"r²SCAN+rVV10": {"J_m2": 0.1, "percent_of_the_clean_work": 9.7}}, "agreement": "The methods disagree on the sign. In RPBE+D4 it lowers the work of separation of the interface. In r²SCAN+rVV10 and rev-vdW-DF2 it raises the work of separation of the interface. They span 0.86 eV, or 128% of the largest."}, "with_the_guest_on_the_face_of_the_other_material": {"form": "added, 1.5 Å beyond the outermost plane of the face of C", "r²SCAN+rVV10": {"guest_to_neighbours_A": {"C": [2.44, 2.44, 2.46, 2.46, 2.48, 2.48]}, "largest_move_of_the_host_A": 0.17, "guest_Bader_charge_e": 0.84, "guest_Hirshfeld_moment_muB": 2.42, "change_in_work_function_eV": -0.38, "segregation_energy_eV": 4.27}, "rev-vdW-DF2": {"guest_Hirshfeld_moment_muB": 2.24}, "RPBE+D4": {"guest_Hirshfeld_moment_muB": 2.29}, "change_in_work_of_separation_eV_per_guest": {"r²SCAN+rVV10": 6.08, "rev-vdW-DF2": 6.08, "RPBE+D4": 5.09}, "at_this_coverage": {"r²SCAN+rVV10": {"J_m2": 0.87, "percent_of_the_clean_work": 88.0}}, "agreement": "The methods agree on the sign. In r²SCAN+rVV10, rev-vdW-DF2 and RPBE+D4 it raises the work of this parting, which isn't the easiest. They span 0.99 eV, or 16% of the largest."}, "notes_on_the_results": {"doubts": ["The host's moves on the faces count from a stored cell, which moves by up to 0.4 Å with no guest.", "In RPBE+D4, on the faces, the program questioned a state or an energy (dispersion_reference_change)."]}}, "structure": {"about": "The lowest form at the interface, relaxed in r²SCAN+rVV10, in Å, from the guest outwards. The interface is normal to z.", "cell": [[1.815, 10.267, 0.0], [-9.982, 5.133, 0.0], [1.536, -0.864, 19.158]], "atoms": "Zr 0.00 0.00 0.00; C -1.25 -0.32 2.16; C -0.85 1.01 2.16; C 0.53 1.30 2.15; C 1.50 0.29 2.14; C -0.28 -1.33 2.28; C 1.11 -1.03 2.32; Mo 2.78 0.02 -0.57; Mo 0.91 -2.64 -0.63; Mo -2.82 0.02 -0.60; Mo -0.97 2.67 -0.53; Mo 0.87 1.31 -2.73; Mo -0.95 -1.26 -2.75; Mo 1.80 2.59 -0.57; C -2.60 -0.62 1.78; Mo -1.85 -2.58 -0.61; C -1.80 2.00 1.81; C 0.93 2.61 1.83; C 2.85 0.58 1.79; C -0.66 -2.66 2.08; Mo 1.74 -1.25 -2.70; Mo -1.81 1.28 -2.71; C 2.09 -2.04 2.24; C -2.99 -1.96 1.60; C -2.01 -2.95 1.73; C -3.59 0.36 1.67; C -3.19 1.70 1.67; C -1.40 3.32 1.72; C -0.03 3.63 1.73; C 2.29 2.94 1.74; C 3.25 1.92 1.62; C 3.83 -0.41 1.72; C 0.31 -3.66 2.17; C 3.43 -1.74 1.91; C 1.68 -3.37 2.24; Mo 3.59 -2.54 -0.57; Mo -3.68 2.59 -0.64; Mo 3.58 1.30 -2.79; Mo -0.02 -3.83 -2.76; Mo -0.03 3.86 -2.76; Mo -3.65 -1.25 -2.80; Mo -0.03 0.02 -4.98; C -2.40 -4.29 1.57; C -4.38 -2.27 1.55; C -2.38 4.34 1.57; C -4.17 2.70 1.63; C -4.99 0.07 1.63; Mo 4.53 2.57 -0.65; Mo 0.85 5.16 -0.58; C 0.38 4.97 1.72; Mo -4.59 -2.51 -0.68; C -0.19 -0.03 5.31; C -0.08 -4.97 1.90; C 4.63 2.24 1.60; Mo 4.49 -1.28 -2.79; C 5.22 -0.10 1.58; Mo 2.70 -3.83 -2.78; Mo 2.69 3.89 -2.75; C 0.21 1.30 5.31; Mo -2.74 -3.83 -2.80; C 4.41 -2.73 1.76; C 2.64 -4.36 2.01; Mo 1.78 -5.16 -0.59; Mo -4.57 1.31 -2.80; Mo -2.76 3.86 -2.82; C -1.57 -0.35 5.31; C 0.80 -1.04 5.43; Mo -1.89 5.21 -0.67; C -0.76 2.31 5.12; Mo 0.88 -2.55 -4.99; Mo 2.69 0.01 -5.00; Mo -0.94 2.58 -4.99; Mo -2.76 0.03 -5.00; C -3.77 4.04 1.51; C -5.38 -1.26 1.52; C -1.97 -1.69 5.16; C -2.53 0.66 5.16; C 1.61 1.59 5.39; C -2.13 2.00 5.08; C 0.40 -2.37 5.36; Mo 1.77 2.57 -4.98; Mo -1.84 -2.54 -4.99; C 2.20 -0.74 5.42; C 5.62 1.24 1.47; C 2.60 0.59 5.32; C 4.01 -4.07 1.79; C -0.99 -2.68 5.29; C -3.32 -1.99 4.80; C -1.97 5.66 1.57; C -0.37 3.63 5.01; C 0.88 -5.99 1.82; C -3.89 0.33 5.03; C 2.01 2.93 5.29; C 2.24 -5.68 1.83; C 3.19 -1.75 5.31; C -4.28 -0.98 4.77; C 1.40 -3.37 5.44; C -3.09 3.02 4.97; C 1.01 3.92 5.21; C 3.99 0.90 5.20; Mo 3.58 -2.54 -5.00; C -1.39 -4.02 5.12; Mo -3.66 2.58 -5.00; C -1.32 4.63 4.73; C -3.70 -3.31 4.59; C 2.80 -3.08 5.35; Mo 4.47 -5.09 -0.64; Mo -4.56 5.14 -0.67; C -2.70 4.33 4.69; C 3.41 3.22 5.22; C 4.39 2.24 5.05; C 4.98 -0.09 5.08; C 4.58 -1.43 5.26; C 1.00 -4.71 5.33; Mo 4.49 2.59 -5.01; Mo 0.88 5.15 -5.00; Mo -4.56 -2.55 -5.02; C -0.40 -5.00 5.25; C -4.44 2.69 5.14; Mo 1.77 -5.11 -5.01; Mo 0.88 1.30 -7.21; Mo -0.94 -1.27 -7.21; Mo -1.84 5.15 -5.01; Mo -5.48 0.02 -5.02; C -2.96 6.67 1.46; Mo 1.78 -1.27 -7.22; Mo -1.86 1.30 -7.22; C 3.21 -6.69 1.59; Mo -0.29 0.40 7.57; C 3.77 -4.09 5.16; C -0.92 5.96 4.75; C 5.74 2.53 4.71; Mo 3.59 -6.39 -2.82; Mo 0.59 -2.17 7.60; Mo -3.67 6.44 -2.84; Mo 2.40 0.45 7.58; C -3.66 5.34 4.71; C 1.99 -5.71 5.25; Mo -3.03 0.42 7.49; Mo -2.15 -2.11 7.51; C 3.38 -5.42 5.06; Mo -1.23 2.98 7.49; Mo -0.04 -3.83 -7.22; Mo 3.59 1.30 -7.23; Mo -0.03 3.85 -7.21; C 5.13 -3.78 5.13; Mo -3.67 -1.27 -7.23; Mo 1.49 3.01 7.56; Mo 3.28 -2.11 7.57; Mo -4.58 5.15 -5.02; Mo 2.69 -3.84 -7.23; Mo 4.50 -1.27 -7.24; Mo 2.69 3.87 -7.23; Mo -2.76 -3.84 -7.23; Mo -2.76 3.87 -7.23; Mo -4.58 1.30 -7.24; C -3.27 6.66 4.54; Mo -1.26 -4.69 7.53; Mo -3.96 3.01 7.48; Mo 1.50 -4.73 7.58; C 4.33 -6.41 4.77; Mo 5.14 0.41 7.49; Mo 4.24 2.98 7.51; Mo -4.85 -2.14 7.56; Mo -0.04 0.01 -9.40; Mo -2.13 5.57 7.57; Mo 4.22 -4.68 7.50; Mo 0.88 -2.55 -9.42; Mo -0.95 2.58 -9.42; Mo 2.71 0.02 -9.45; Mo -2.78 0.01 -9.44; Mo -1.87 -2.57 -9.44; Mo 1.80 2.59 -9.45; Mo 3.59 -6.40 -7.24; Mo -3.67 6.43 -7.24; Mo 3.59 -2.56 -9.48; Mo -3.67 2.59 -9.49; Mo 0.87 5.14 -9.45; Mo 4.50 2.59 -9.48; Mo -4.59 -2.57 -9.46; Mo 1.77 -5.11 -9.45; Mo -1.85 5.13 -9.45; Mo -5.50 0.01 -9.48; Mo -4.56 5.15 -9.48"}, "notes_on_the_results": {"doubts": ["In RPBE+D4, at the interface, the program questioned a state or an energy (dispersion_reference_change)."]}, "run_times": ["r²SCAN+rVV10 stresses of the perfect crystal, for its lattice, in the DFT code (1 atoms): 11 s on 16 vCPUs (AMD EPYC).", "relaxations with the learned potential PET-MAD, which propose the guest's sites, 3 runs (128 to 184 atoms): 76 to 339 s each on 16 vCPUs (AMD EPYC, Intel Xeon).", "r²SCAN+rVV10 relaxation, 17 runs (128 to 184 atoms): 210 to 2,393 s each on 8 vCPUs (AMD EPYC, AMD EPYC 9755, Intel Xeon).", "r²SCAN+rVV10 single point, with a search for lower electronic states, in the DFT code (128 atoms): 28 s on one H200.", "r²SCAN+rVV10 single point, with a search for lower electronic states, in the DFT code, 6 runs (128 to 184 atoms): 712 to 2,365 s each on 16 vCPUs (Intel Xeon, Intel Xeon Platinum 8488C).", "rev-vdW-DF2 stresses of the perfect crystal, for its lattice, in the DFT code (1 atoms): 12 s on 16 vCPUs (AMD EPYC).", "rev-vdW-DF2 single point, with a search for lower electronic states, in the DFT code, 2 runs (128 atoms): 175 to 201 s each on 16 vCPUs (Intel Xeon).", "RPBE+D4 stresses of the perfect crystal, for its lattice, in the DFT code (1 atoms): 9 s on 16 vCPUs (AMD EPYC).", "RPBE+D4 single point, with a search for lower electronic states, in the DFT code, 2 runs (128 atoms): 310 to 380 s each on 16 vCPUs (Intel Xeon).", "r²SCAN+rVV10 single point, with a search for lower electronic states, in the DFT code, 5 runs (184 to 185 atoms): 36 to 98 s each on one H100.", "rev-vdW-DF2 single point, with a search for lower electronic states, in the DFT code, 5 runs (184 to 185 atoms): 22 to 42 s each on one H100.", "RPBE+D4 single point, with a search for lower electronic states, in the DFT code, 5 runs (184 to 185 atoms): 31 to 52 s each on one H100.", "r²SCAN+rVV10 relaxation, 5 runs (184 to 185 atoms): 23 to 54 s each on one H100.", "r²SCAN+rVV10 relaxation, 4 runs (184 to 185 atoms): 743 to 949 s each on 16 vCPUs (AMD EPYC, Intel Xeon)."]}